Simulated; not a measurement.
{"formula": "AlTi3N4", "space_group": "Pm-3m", "property": "phonon spectrum", "method": {"name": "harmonic phonons by finite displacements in r²SCAN", "program": "Our DFT code for the forces and phonopy 4.13 for the interpolation, with our own scripts for the force constants and sums", "known_error": "In our tests of r²SCAN, 11 of 136 crystals with a measured structure had an imaginary mode, and in 7 crystals whose lowest mode was at 20i to 73i cm⁻¹, VASP's lay within 9 cm⁻¹ of it."}, "notes": ["The force constants are from frozen waves at 5 distinct wavevectors, on a superlattice that is at least 11 Å across.", "The electrons are smeared by 0.15 eV, which weakens any anomaly that comes from the Fermi surface.", "The zone's boundary is listed only where a wave doubles the cell.", "In a metal an imaginary mode can depend on the functional: in our test on a compound without moments, one of about 70i cm⁻¹ in r²SCAN was a real 75 in PBEsol.", "The k-points can move a metal's low modes far: in our tests a denser mesh raised one by half in one metal, and made a large imaginary one real in another.", "The dispersion's lines are in the reciprocal axes of the conventional cell, and run from Γ up to the wave that doubles the primitive cell. A point with * is interpolated, which is least sure for the lowest branches, and can make a real mode imaginary.", "A negative frequency is an imaginary one."], "caution": "Some of these results are doubtful; see the notes after them.", "values": {"has_imaginary_modes": true, "most_imaginary_frequency_cm-1": -66, "most_imaginary_at": "R", "highest_frequency_cm-1": 658, "optical_frequencies_at_gamma_cm-1": [243, 243, 243, 271, 271, 271, 327, 327, 327, 423, 423, 423, 542, 542, 542, 574, 574, 574, 592, 592, 592], "frequencies_at_zone_boundary_cm-1": {"R": [-66, 126, 126, 126, 162, 162, 226, 226, 226, 330, 330, 423, 423, 423, 560, 560, 560, 579, 579, 579, 595, 650, 650, 650], "X": [193, 193, 217, 217, 230, 259, 269, 276, 276, 306, 315, 315, 440, 440, 464, 537, 537, 572, 572, 579, 588, 588, 612, 618], "M": [194, 194, 194, 210, 211, 254, 264, 264, 273, 296, 332, 386, 386, 442, 531, 552, 565, 565, 573, 573, 595, 610, 610, 658]}, "dispersion_cm-1": {"(ζ, 0, 0)": {"ζ = 0": [0, 0, 0, 243, 243, 243, 271, 271, 271, 327, 327, 327, 423, 423, 423, 542, 542, 542, 574, 574, 574, 592, 592, 592], "ζ = 1/8*": [68, 68, 101, 239, 244, 244, 270, 274, 274, 325, 325, 326, 426, 426, 430, 544, 544, 552, 575, 575, 581, 591, 591, 596], "ζ = 1/4*": [126, 126, 185, 229, 241, 241, 267, 280, 280, 319, 319, 323, 432, 432, 445, 545, 545, 570, 575, 575, 590, 590, 596, 605], "ζ = 3/8*": [169, 169, 226, 229, 229, 244, 262, 279, 279, 316, 316, 316, 438, 438, 458, 541, 541, 573, 573, 579, 588, 588, 608, 614], "ζ = 1/2": [193, 193, 217, 217, 230, 259, 269, 276, 276, 306, 315, 315, 440, 440, 464, 537, 537, 572, 572, 579, 588, 588, 612, 618]}, "(ζ, ζ, 0)": {"ζ = 0": [0, 0, 0, 243, 243, 243, 271, 271, 271, 327, 327, 327, 423, 423, 423, 542, 542, 542, 574, 574, 574, 592, 592, 592], "ζ = 1/8*": [82, 97, 149, 228, 247, 250, 267, 275, 276, 322, 322, 328, 417, 428, 447, 546, 552, 555, 575, 580, 581, 590, 596, 597], "ζ = 1/4*": [141, 179, 195, 244, 250, 253, 253, 261, 279, 313, 331, 337, 398, 435, 498, 549, 569, 570, 575, 581, 593, 593, 606, 619], "ζ = 3/8*": [175, 188, 208, 227, 230, 237, 255, 271, 284, 303, 338, 365, 386, 440, 538, 539, 569, 570, 573, 575, 595, 606, 610, 646], "ζ = 1/2": [194, 194, 194, 210, 211, 254, 264, 264, 273, 296, 332, 386, 386, 442, 531, 552, 565, 565, 573, 573, 595, 610, 610, 658]}, "(ζ, ζ, ζ)": {"ζ = 0": [0, 0, 0, 243, 243, 243, 271, 271, 271, 327, 327, 327, 423, 423, 423, 542, 542, 542, 574, 574, 574, 592, 592, 592], "ζ = 1/8*": [105, 105, 184, 229, 229, 264, 266, 273, 273, 312, 330, 330, 419, 419, 463, 554, 554, 558, 580, 580, 582, 593, 598, 598], "ζ = 1/4": [172, 172, 197, 197, 243, 243, 250, 253, 272, 324, 352, 352, 407, 407, 536, 569, 571, 571, 583, 583, 591, 614, 621, 621], "ζ = 3/8*": [157, 160, 160, 176, 176, 192, 223, 223, 235, 343, 343, 397, 414, 414, 564, 568, 568, 581, 581, 582, 586, 640, 642, 642], "ζ = 1/2": [-66, 126, 126, 126, 162, 162, 226, 226, 226, 330, 330, 423, 423, 423, 560, 560, 560, 579, 579, 579, 595, 650, 650, 650]}}, "density_of_states": {"bin_width_cm-1": 40, "percent_of_modes": [0, 0, 0, 2, 10, 12, 13, 3, 8, 4, 6, 1, 1, 7, 23, 8, 2], "percent_imaginary": "<0.1"}, "mean_frequency_cm-1": null, "zero_point_energy_meV_per_atom": null, "vibrational_entropy_J_per_K_mol_atoms": null, "isochoric_heat_capacity_J_per_K_mol_atoms": null}, "structure": {"cell": {"a": 4.201}, "sites": [["Al", "1a", 0, 0, 0], ["Ti", "3c", 0, 0.5, 0.5], ["N", "1b", 0.5, 0.5, 0.5], ["N", "3d", 0.5, 0, 0]], "relaxed_in": "r²SCAN", "starting_structure": "an ordered model of a disordered alloy, made by putting other elements into a structure from the Materials Project or the Crystallography Open Database and relaxing it with the learned potential PET-OMat"}, "ground_state": {"method": "r²SCAN", "program": "our DFT code", "energy_above_hull_meV_per_atom": 169, "magnetic_order": "none"}, "notes_on_the_results": {"notes": ["The imaginary modes weren't calculated again with more k-points, although too few can make one where the bands are steep.", "There are imaginary modes at 1 of the 5 wavevectors that were calculated. The lowest calculated mode is 66i cm⁻¹ at R. It has 100% of its kinetic energy on Ti. Ti moves furthest. So the crystal, as calculated, would distort at 0 K, unless zero-point motion prevents it. Heat can make such a structure stable, which harmonic phonons can't show.", "The sums over the modes don't count as values, since they need every mode to be real. With every imaginary mode taken as a real one of the same size, the sums over the zone give a mean frequency of 402 cm⁻¹, a zero-point energy of 74.7 meV per atom, and at 298 K an entropy of 14.8 and a heat capacity of 18.1 J/(K·mol of atoms). The lowest gap in the spectrum runs from 288 to 296 cm⁻¹."]}, "run_times": {"this_property": ["Our DFT code, r²SCAN single point (8 atoms, 12×12×12 k-mesh): 9 s on 4 vCPUs (AMD EPYC).", "Our DFT code, r²SCAN single point, 13 runs: from 20 s (8 atoms, 12×12×12 k-mesh) to 89 s (32 atoms, 432 k-points) on 16 vCPUs (AMD EPYC), summing to 9.7 min.", "phonopy, phonon spectrum and thermal properties from given force constants (8 atoms): 1 s on 4 vCPUs (Intel Xeon).", "phonopy, phonon density of states from given force constants (8 atoms): 1 s on 4 vCPUs (Intel Xeon).", "phonopy, phonon dispersion from given force constants (8 atoms): 1 s on 4 vCPUs (Intel Xeon).", "Together these used 2.6 vCPU-hours."]}}